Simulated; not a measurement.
{"formula": "BaCdSbF", "space_group": "P4/nmm", "property": "Mössbauer parameters", "of": {"nucleus": "121Sb"}, "method": {"name": "r²SCAN+rVV10", "program": "dft", "known_error": "In our tests its isomer shifts missed 16 measured ones by 0.5 mm/s on average, and its quadrupole couplings missed 83 measured ones of various elements, three of them Sb's, by 10% in the median."}, "notes": ["The parameters are for atoms at rest. Velocities are for the γ ray of 37.13 keV. The coupling is eQVzz, for the ground level's tabulated quadrupole moment Q of −543 mb (Stone, IAEA, INDC(NDS)-0833, 2021).", "The isomer shift is against InSb, from the density at the nucleus by a straight line that is fitted to the measured shifts of 16 sites. In our tests that line put InSb itself at +0.47 mm/s, and not at zero. How well it ranks similar crystals hasn't been tested.", "Spin–orbit coupling is left out, which can move the gradients at and beside Sb. In our tests it moved some heavy elements' by next to nothing, and Bi's in Bi₂Se₃ by over half.", "The remaining notes are on the crystal's structure and ground state.", "Without spin–orbit coupling, a narrow gap in r²SCAN+rVV10 of a compound of Sb, Te, Hg or Tl can be too wide as well as too narrow.", "With spin–orbit coupling a gap in r²SCAN+rVV10 is usually too narrow, so it needn't be nearer the real one than the gap without."], "values": {"sites": {"Sb": {"isomer_shift_mm_per_s": 0.51, "quadrupole_coupling_mm_per_s": -1.37, "Vzz_1e21_V_per_m2": 3.11, "asymmetry": 0, "Vzz_axis": "along c"}}}, "structure": {"origin_choice": 2, "cell": {"a": 4.595, "c": 9.659}, "sites": [["Ba", "2c", 0.25, 0.25, 0.3601], ["Cd", "2a", 0.75, 0.25, 0], ["Sb", "2c", 0.25, 0.25, 0.8126], ["F", "2b", 0.75, 0.25, 0.5]], "relaxed_in": "r²SCAN+rVV10", "starting_structure": "a measured one from the Crystallography Open Database"}, "ground_state": {"method": "r²SCAN+rVV10", "program": "dft", "energy_above_hull_meV_per_atom": 0, "magnetic_order": "none"}, "notes_on_the_results": {"notes": ["By Löwdin's projections, Sb's valence shell holds 1.68 s and 4.35 p electrons, of which the p orbital along the axis of Vzz holds 1.45 electrons, and the two across it 1.45 each on average. These counts move charge from anions to cations, so they compare only between sites with like neighbours, and to about 0.03 electron. In our tests an imbalance of under 0.2 electron followed the gradient poorly. In a few test crystals an s electron was worth about −19 mm/s of shift, and a p electron +1."]}, "run_times": {"this_property": ["r²SCAN+rVV10 single point with electric field gradients (8 atoms, 192 k-points): 10 s on 4 vCPUs (AMD EPYC).", "r²SCAN+rVV10 single point (8 atoms, 192 k-points): 16 s on 4 vCPUs (AMD EPYC).", "Together these used 1.7 vCPU-minutes."]}}